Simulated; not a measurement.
{"formula": "TlAgO(SeO4)", "space_group": "C2/c", "property": "spin–orbit splittings at the band edges", "method": {"name": "r²SCAN with spin–orbit coupling", "program": "dft", "known_error": "In our tests on 11 semiconductors with no atom heavier than tellurium, r²SCAN's split-off energies were typically 5% under the measured ones (in Carrier and Wei, arXiv:cond-mat/0403409), while its gaps are usually too narrow, and its spin splittings have had only one test against measurement (Sakano et al., arXiv:1205.3005)."}, "notes": ["The bands, and so the gap, were made self-consistent with spin–orbit coupling, with no atom moved.", "The crystal has an inversion, which with time reversal keeps every level twofold, so no band's spins are split.", "Coordinates of k are in the reciprocal axes of the conventional cell.", "The remaining notes are on the crystal's structure and ground state.", "r²SCAN puts Cu's and Ag's filled d levels too high, so such a compound's gap is typically 0.8 to 1.5 eV too narrow, and can close."], "structure": {"cell": {"a": 7.431, "b": 9.561, "c": 7.214, "beta": 113}, "sites": [["Tl", "4a", 0, 0, 0], ["Ag", "4e", 0, 0.3334, 0.25], ["Se", "4e", 0, 0.6666, 0.25], ["O", "4e", 0, 0.0976, 0.25], ["O", "8f", 0.1114, 0.2338, 0.6401], ["O", "8f", 0.157, 0.4373, 0.9206]], "relaxed_in": "r²SCAN", "starting_structure": "a calculated one from the Alexandria database"}, "values": {"r²SCAN_gap_without_the_coupling_eV": 0.81, "r²SCAN_gap_with_the_coupling_eV": 0.76, "valence_top_at": "near k = (0, 1, 0.17)", "conduction_bottom_at": "Γ", "valence_spin_splitting_meV": 0, "valence_spin_splitting_coefficient_α_eV_Å": 0, "conduction_spin_splitting_meV": 0, "conduction_spin_splitting_coefficient_α_eV_Å": 0}, "ground_state": {"method": "r²SCAN", "program": "dft", "energy_above_hull_meV_per_atom": 9, "magnetic_order": "none"}, "notes_on_the_results": {"notes": ["Without the coupling, neither edge is a threefold level that lies clear of the other bands, so no split-off energy is given."]}, "run_times": {"this_property": ["r²SCAN+SOC single point with band energies (16 atoms, 84 k-points, with a search for the band edges over many further k-points): 28 s on 16 vCPUs (Intel Xeon)."]}}